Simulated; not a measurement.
{"formula": "Cs2MgCrS4", "space_group": "Fddd", "property": "Bader charges", "method": {"name": "r²SCAN+rVV10, with Bader's analysis of the density", "program": "our DFT code", "known_error": "In our tests on over 100 crystals, our DFT code's and VASP's mean charges of an element differed by 0.01 e in the median, and by about 0.3 e at most, in perchlorates, where our DFT code's match a calculation with all the electrons."}, "notes": ["A Bader charge is not an oxidation state: in a salt it's usually smaller, and in an alloy it also counts how the atoms share the space.", "Our own script averages the atoms' charges, and gives any maximum of the density on a bond between two like atoms of a non-metal or metalloid to those atoms.", "The remaining notes are on the crystal's structure and ground state.", "Without a U, the gap in r²SCAN+rVV10 of a compound with moments on an open d shell can be several times too narrow.", "r²SCAN+rVV10 can choose the wrong magnetic order, or give one to a crystal that really has none."], "values": {"mean_charges_e": {"Cs": 0.83, "Mg": 1.66, "Cr": 1.36, "S": -1.17}, "mean_basin_volumes_Å3": {"Cs": 39.6, "Mg": 6.0, "Cr": 10.5, "S": 37.5}}, "structure": {"origin_choice": 2, "cell": {"a": 5.885, "b": 13.647, "c": 24.489}, "sites": [["Cs", "16g", 0.125, 0.125, 0.3008], ["Mg", "8a", 0.125, 0.125, 0.125], ["Cr", "8b", 0.125, 0.125, 0.625], ["S", "32h", 0.0959, 0.2824, 0.8246]], "relaxed_in": "r²SCAN+rVV10", "starting_structure": "a calculated one from the Alexandria database"}, "ground_state": {"method": "r²SCAN+rVV10", "program": "our DFT code", "energy_above_hull_meV_per_atom": 73, "magnetic_order": "antiferromagnetic"}, "run_times": {"this_property": ["Our DFT code, r²SCAN+rVV10 single point with Bader charges (32 atoms, 60 k-points, spin-polarised): 3.5 min on 16 vCPUs (Intel Xeon)."]}}